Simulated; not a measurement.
{"formula": "CeFe4P12", "space_group": "Im-3", "property": "relaxed structure and ground state", "method": {"name": "LDA", "program": "dft", "in_general": "The crystal is relaxed with density functional theory in a plane-wave PAW code, using LDA, the local density approximation, with spin. DFT starts from a learned potential's guess (PET-MAD or PET-OMat) where that lies near the starting structure, and from the starting structure too where the guess goes far. A few collinear magnetic orders are tried wherever a moment survives, and the relaxation keeps the starting symmetry unless such an order lowers it. All this is at 0 K, for perfectly ordered crystals, without zero-point energy, spin–orbit coupling, a Hubbard U or long-range dispersion forces.", "caveats": ["Its PAW files were made for PBE, and in tests two programs' LDA formation energies typically differed by 0.01 eV per atom, and by 0.02 in oxides."]}, "notes": ["Ce's 4f electrons are in the valence. Functionals often place such levels poorly, and we haven't tested LDA on them."], "structure": {"cell": {"a": 7.657}, "sites": [["Ce", "2a", 0, 0, 0], ["Fe", "8c", 0.25, 0.25, 0.25], ["P", "24g", 0, 0.1531, 0.35]], "relaxed_in": "LDA", "starting_structure": "a calculated one from the Materials Project", "before_relaxation": {"space_group": "Im-3", "cell": {"a": 7.751}, "sites": [["Ce", "2a", 0, 0, 0], ["Fe", "8c", 0.25, 0.25, 0.25], ["P", "24g", 0, 0.1509, 0.3515]]}}, "values": {"volume_Å3_per_atom": 13.21, "density_g_per_cm3": 5.44, "formation_energy_eV_per_atom": -0.814, "band_gap_eV": 0.45, "least_direct_gap_eV": 0.54, "magnetic_order": "none"}, "notes_on_the_results": {"notes": ["Relaxed CeFe₄P₁₂: space group Im-3, 17 atoms in the primitive cell, 13.21 Å³ per atom, 5.44 g/cm³", "Neighbours: Ce has 12 P at 2.93 Å and 8 Fe at 3.32 Å [distorted CeP₁₂ icosahedron]. Fe has 6 P at 2.19 Å and 2 Ce at 3.32 Å [FeP₆ octahedron, angles 83 to 97°]. P has 2 Fe at 2.19 Å, 2 P at 2.30 and 2.34 Å and 1 Ce at 2.93 Å. The shortest Fe–Fe distance is 3.83 Å.", "Formation energy: −0.814 eV per atom, from fcc Ce (space group Fm-3m), hcp Fe (space group P6_3/mmc; LDA puts this form 160 meV per atom lower than bcc Fe) and black P (space group Cmce; measured enthalpies usually start from red P or else from white P, which lies higher).", "Magnetism: no moments. No lower state came from starting with parallel or opposed spins.", "Band gap (LDA): 0.45 eV, indirect, from Γ to N. The least direct gap is 0.54 eV, at Γ."]}, "run_times": {"this_calculation": ["LDA single point, 5 runs (17 atoms): from 5 s (4×4×4 k-mesh, light settings) to 79 s (6×6×6 k-mesh, spin-polarised, light settings) on 4 vCPUs (Intel Xeon), summing to 2.9 min.", "LDA single point, 3 runs (spin-polarised, light settings): from 13 s (17 atoms, 5×5×5 k-mesh) to 32 s (34 atoms, 108 k-points) on 16 vCPUs (AMD EPYC), summing to 61 s.", "LDA relaxation (17 atoms, 5×5×5 k-mesh, 5 steps): 39 s on 4 vCPUs (Intel Xeon).", "LDA single point with band energies, 2 runs (17 atoms, 5×5×5 k-mesh): 7 s (bands at 9 k-points) and 11 s (bands at 35 k-points) on 4 vCPUs (Intel Xeon).", "Together these used 32 vCPU-minutes."]}}